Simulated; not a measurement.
{"formula": "Ag6ZnGa8", "space_group": "R-3", "property": "Bader charges", "method": {"name": "r²SCAN, with Bader's analysis of the density", "program": "our DFT code", "known_error": "In our tests on over 100 crystals, our DFT code's and VASP's mean charges of an element differed by 0.01 e in the median, and by about 0.3 e at most, in perchlorates, where our DFT code's match a calculation with all the electrons."}, "notes": ["Sites are numbered by element in the order of the structure's list, and are given only where an element's atoms differ by 0.05 e or more.", "A Bader charge is not an oxidation state: in a salt it's usually smaller, and in an alloy it also counts how the atoms share the space.", "Our own script averages the atoms' charges, and gives any maximum of the density on a bond between two like atoms of a non-metal or metalloid to those atoms.", "Electrons between the atoms, as in an electride, count as an atom's unless the density has a maximum there."], "values": {"mean_charges_e": {"Ag": -0.15, "Zn": 0.3, "Ga": 0.07}, "charges_of_unlike_sites_e": {"Ga1": 0.12, "Ga2": 0.06}, "mean_basin_volumes_Å3": {"Ag": 18.8, "Zn": 16.9, "Ga": 17.2}}, "structure": {"cell": {"a": 7.5, "c": 16.492}, "sites": [["Ag", "18f", 0.0487, 0.2507, 0.6419], ["Zn", "3a", 0, 0, 0], ["Ga", "6c", 0, 0, 0.2294], ["Ga", "18f", 0.0087, 0.3302, 0.1403]], "relaxed_in": "r²SCAN", "starting_structure": "a calculated one from the Alexandria database"}, "ground_state": {"method": "r²SCAN", "program": "our DFT code", "energy_above_hull_meV_per_atom": 77, "magnetic_order": "none"}, "run_times": {"this_property": ["Our DFT code, r²SCAN single point with Bader charges (15 atoms, 7×7×7 k-mesh): 32 s on 16 vCPUs (Intel Xeon)."]}}